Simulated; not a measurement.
{"formula": "Bi3InTe4", "space_group": "I4/mmm", "property": "Bader charges", "method": {"name": "r²SCAN+rVV10, with Bader's analysis of the density", "program": "our DFT code", "known_error": "In our tests on over 100 crystals, our DFT code's and VASP's mean charges of an element differed by 0.01 e in the median, and by about 0.3 e at most, in perchlorates, where our DFT code's match a calculation with all the electrons."}, "notes": ["Sites are numbered by element in the order of the structure's list, and are given only where an element's atoms differ by 0.05 e or more.", "A Bader charge is not an oxidation state: in a salt it's usually smaller, and in an alloy it also counts how the atoms share the space.", "Our own script averages the atoms' charges, and gives any maximum of the density on a bond between two like atoms of a non-metal or metalloid to those atoms.", "Electrons between the atoms, as in an electride, count as an atom's unless the density has a maximum there.", "The values leave out spin–orbit coupling."], "values": {"mean_charges_e": {"Bi": 0.51, "In": 0.6, "Te": -0.53}, "charges_of_unlike_sites_e": {"Bi1": 0.55, "Bi2": 0.49}, "mean_basin_volumes_Å3": {"Bi": 29.9, "In": 25.6, "Te": 36.8}}, "structure": {"cell": {"a": 6.448, "c": 12.633}, "sites": [["Bi", "2a", 0, 0, 0], ["Bi", "4d", 0, 0.5, 0.25], ["In", "2b", 0, 0, 0.5], ["Te", "4c", 0, 0.5, 0], ["Te", "4e", 0, 0, 0.2476]], "relaxed_in": "r²SCAN+rVV10", "starting_structure": "a calculated one from the Alexandria database"}, "ground_state": {"method": "r²SCAN+rVV10", "program": "our DFT code", "energy_above_hull_meV_per_atom": 108, "magnetic_order": "none"}, "notes_on_the_results": {"notes": ["The remaining notes are on the crystal's structure and ground state.", "The crystal's relaxation began in space group Pmmn with 16 atoms in the primitive cell, and ended within 0.03 Å of the higher symmetry of space group I4/mmm.", "Another structure of this formula, one from the Materials Project in space group Pm, lies 79 meV per atom below the crystal."]}, "run_times": {"this_property": ["Our DFT code, r²SCAN+rVV10 single point with Bader charges (8 atoms, 392 k-points): 34 s on 4 vCPUs (Intel Xeon)."]}}